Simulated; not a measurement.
{"formula": "Ta5GaGe2", "space_group": "I4/mcm", "property": "relaxed structure and formation energy", "method": {"name": "r²SCAN", "program": "our DFT code", "known_error": "On alloys and other crystals with few anions or none in our tests, it missed measured formation enthalpies by 0.05 eV per atom and volumes by 1.5% on average. Its competing phases and elements may have used any of our builds. Put on one zero, their energies agreed within 0.13 meV per atom in nine of ten, but about one magnetic run in fifty ended in another state."}, "notes": ["A learned potential took the relaxation's first steps, and DFT finished it. No distortion of lower symmetry was looked for, except any that an order of spins or orbitals brings, so the crystal may be unstable against one.", "The values with spin–orbit coupling rest on a further run, with no atom moved. All the others leave it out. In our tests on six compounds, our DFT code and VASP differed by 0.01 eV per atom on average in the coupling's effect on the formation energy.", "The hull is built from a list of measured and predicted phases of these elements, in the same method. Most of those were relaxed by a learned potential and then loosely by DFT, which in a few left the potential's cell as it was.", "In our tests the cohesive energies of 22 transition metals missed by 0.4 eV per atom on average, and a compound carries its elements' errors in proportion.", "The states at the Fermi level are averaged over about 0.1 eV.", "A label such as Ta1 counts that element's sites, in the structure's order.", "The formation energy is relative to bcc Ta, α-Ga and diamond Ge."], "values": {"formation_energy_eV_per_atom": -0.397, "energy_above_hull_meV_per_atom": 24, "cohesive_energy_eV_per_atom": 6.69, "band_gap_eV": 0.0, "states_at_fermi_level_per_eV_per_atom": 0.63, "unenhanced_sommerfeld_coefficient_mJ_per_K2_per_mol_of_atoms": 1.48, "density_g_per_cm3": 14.1, "volume_Å3_per_atom": 16.48, "magnetic_order": "none", "formation_energy_with_spin_orbit_eV_per_atom": -0.411, "band_gap_with_spin_orbit_eV": 0.0, "states_at_fermi_level_with_spin_orbit_per_eV_per_atom": 0.49, "dimensions_of_bonding": 3, "is_polar": false, "nearest_neighbours_Å": {"Ga–Ga": 2.57, "Ta–Ta": 2.57, "Ta–Ge": 2.69}, "neighbours": {"Ta1": "10 Ta (2 at 2.57 and 8 at 3.18 Å) and 4 Ge at 2.70 Å", "Ta2": "4 Ge (2 at 2.69 and 2 at 2.95 Å), 2 Ga at 2.71 Å and 9 Ta at 2.89 to 3.37 Å", "Ga": "2 Ga at 2.57 Å and 8 Ta at 2.71 Å", "Ge": "10 Ta (4 at 2.69, 2 at 2.70 and 4 at 2.95 Å)"}, "shortest_distances_of_other_pairs_Å": {"Ge–Ge": 3.53, "Ga–Ge": 3.99}, "lowest_mixture_of_other_formulas": [{"formula": "Ta5Ge3", "space_group": "I4/mcm", "share_of_atoms": 0.5, "formation_energy_eV_per_atom": -0.418, "structure_is_from": "our own calculations"}, {"formula": "Ta5Ga2Ge", "space_group": "I4/mcm", "share_of_atoms": 0.5, "formation_energy_eV_per_atom": -0.384, "structure_is_by_analogy": true}], "energy_above_that_mixture_meV_per_atom": 5}, "structure": {"cell": {"a": 10.134, "c": 5.136}, "sites": [["Ta", "4b", 0, 0.5, 0.25], ["Ta", "16k", 0.0755, 0.2226, 0], ["Ga", "4a", 0, 0, 0.25], ["Ge", "8h", 0.1657, 0.6657, 0]], "relaxed_in": "r²SCAN", "before_relaxation": {"source": "a guess, made by putting other elements into a structure that a learned potential had relaxed, and scaling its cell", "space_group": "I4/mcm", "cell": {"a": 10.246, "c": 5.044}, "sites": [["Ta", "4b", 0, 0.5, 0.25], ["Ta", "16k", 0.0707, 0.2206, 0], ["Ga", "4a", 0, 0, 0.25], ["Ge", "8h", 0.169, 0.669, 0]]}}, "notes_on_the_results": {"notes": ["The crystal lies 24 meV per atom above another structure of this formula, one built by analogy with a form of Ta₅GaB₂, in space group I4/mcm too but with its atoms arranged differently. That structure has a formation energy of −0.420 eV per atom and 16.6 Å³ per atom, and is listed with 16 atoms in its primitive cell. On its own mesh of k-points, that structure's gap is zero in r²SCAN.", "No lower state came from starting with parallel or opposed spins."]}, "run_times": {"relaxation_and_ground_state": ["The learned potential PET-MAD, first guess at the structure, which DFT may not use (16 atoms): 12 s on 4 vCPUs (AMD EPYC).", "Our DFT code, r²SCAN single point, 6 runs (16 atoms): from 9 s (45 k-points, spin-polarised) to 23 s (360 k-points) on 4 vCPUs (AMD EPYC), summing to 95 s.", "Our DFT code, r²SCAN single point, 5 runs (spin-polarised, light settings): from 7 s (16 atoms, 160 k-points) to 32 s (32 atoms, 80 k-points) on 16 vCPUs, summing to 73 s.", "Our DFT code, r²SCAN relaxation (16 atoms, 160 k-points, 5 steps): 12 s on 16 vCPUs (Intel Xeon).", "Our DFT code, r²SCAN single point with band energies (16 atoms, 160 k-points, bands at 129 k-points): 30 s on 16 vCPUs (Intel Xeon).", "Our DFT code, r²SCAN single point with density of states (16 atoms, 81 k-points, 648-point k-mesh for the density of states): 7 s on 16 vCPUs (AMD EPYC).", "Our DFT code, r²SCAN+SOC single point with density of states (16 atoms, 81 k-points, 648-point k-mesh for the density of states): 20 s on 16 vCPUs (AMD EPYC).", "Together these used 45 vCPU-minutes."]}}